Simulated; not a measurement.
{"formula": "Cu3TaS4", "space_group": "P-43m", "property": "point defect", "of": {"defect": "F on S's site"}, "method": {"name": "HSE06 supercell at one k-point, with the atoms held where r²SCAN left them after a search in PBEsol, and corrected for its size", "program": "VASP 6.6.1, with our DFT code for the band gap and the permittivities, and pydefect 0.10.1 for the correction"}, "notes": ["Charges from +1 to −1 were calculated, in a supercell of 48 atoms whose images lie 9.5 Å apart. There, at one mean-value k-point, away from Γ, VASP relaxed eleven defect structures with PBEsol, and then, with r²SCAN, the best at each charge that the defect held. A relaxation stops, often at its first step in the second functional, once it is predicted to gain under 4 meV more in the first or 8 meV in the second, and that gain is counted. One that runs out of steps may have up to 50 meV left. The size correction (after Kumagai and Oba) uses a static permittivity of 6.1.", "Only the nearest neighbours are listed, so longer bonds may be left out.", "The remaining notes are on the crystal's structure and ground state.", "r²SCAN puts Cu's and Ag's filled d levels too high, so such a compound's gap is typically 0.6 to 1.1 eV too narrow, and can close."], "caution": "Some of these results are doubtful; see the notes after them.", "values": {"host_band_gap_eV": 2.92, "stable_charges": [1, 0, -1], "transition_levels": [{"charges": "+1/0", "above_valence_band_eV": 1.98, "below_conduction_band_eV": 0.94}, {"charges": "0/-1", "above_valence_band_eV": 2.64, "below_conduction_band_eV": 0.28}]}, "structure": {"cell": {"a": 5.493}, "sites": [["Cu", "3c", 0, 0.5, 0.5], ["Ta", "1b", 0.5, 0.5, 0.5], ["S", "4e", 0.2576, 0.2576, 0.2576]], "relaxed_in": "r²SCAN", "starting_structure": "a calculated one from the Materials Project"}, "ground_state": {"method": "r²SCAN", "program": "our DFT code", "energy_above_hull_meV_per_atom": 0, "magnetic_order": "none"}, "notes_on_the_results": {"notes": ["VASP then ran HSE06 on three of the defect's structures and on the perfect cell, with the atoms held. Those are the states that were stable in r²SCAN or might become so, and the hybrid hasn't tested any other charge. The valence-band top is the perfect cell's highest level, moved by r²SCAN's step from its k-point to the true top, and the gap of 2.9 eV is HSE06's by our DFT code. These values leave out spin–orbit coupling, which narrows the ground state's gap by 0.05 eV.", "As the Fermi level rises through the gap, the defect's charge goes from +1 to 0, then −1. (+1/0) lies 1.98 eV above the valence-band top and 0.94 eV below the conduction-band bottom. (0/−1) lies 2.64 eV above the valence-band top and 0.28 eV below the conduction-band bottom.", "Counting from the valence-band top, the study from r²SCAN's energies, in the same gap, has (+1/0) at 2.01 eV; (0/−1) at 2.55 eV.", "At a charge of +1, it has 1 Ta at 1.90 Å, where S had 1 Ta at 2.31 Å and 3 Cu at 2.36 Å (of which 3 Cu are now 2.79 to 2.84 Å away), and lies 0.3 Å off the site. At a charge of 0, with one unpaired electron and 67% of the atoms' spin on one Ta, it has 1 Ta at 1.96 Å and 1 Cu at 2.53 Å, where S had 1 Ta at 2.31 Å and 3 Cu at 2.36 Å (of which 2 Cu are now 2.56 to 3.18 Å away), and lies 0.7 Å off the site. At a charge of −1, it has 1 Ta at 2.05 Å and 2 Cu at 2.32 to 2.35 Å, where S had 1 Ta at 2.31 Å and 3 Cu at 2.36 Å (of which 1 Cu is now 3.14 Å away), and lies 1.1 Å off the site.", "HSE06 often makes so wide a gap too narrow, by a few tenths of an eV or, in the widest, by over 2 eV, so levels may lie further from one edge or both than is given, and one just inside the true gap may be missed."], "on_the_method": {"known_error": "Twenty donors' levels were 0.13 eV from measured ones on average, but the eight deeper than 0.1 eV were 0.3 off and the worst 1.2."}}, "run_times": {"this_property": ["Our DFT code, r²SCAN single point (8 atoms, 54 k-points): 5 s on 4 vCPUs (AMD EPYC 9R45).", "Our DFT code, HSE06 single point with band energies (8 atoms, 54 k-points, bands at 4 k-points): 18 s on 16 vCPUs (AMD EPYC).", "Our DFT code, r²SCAN single point with band energies (8 atoms, 108 k-points, bands at 4 k-points): 3 s on 4 vCPUs (AMD EPYC).", "Our DFT code, r²SCAN DFPT Γ-point phonons, permittivity and Born charges with their ground state (8 atoms, 5×5×5 k-mesh, further k-points of its own for the field's response): 19 s on 16 vCPUs (AMD EPYC).", "pydefect, finite-size charge corrections, 12 runs: 2 to 4 s each on 4 vCPUs (Intel Xeon), summing to 28 s.", "Its runs, timed or not, include those on the perfect crystal, and the semilocal search for the defect's structures."]}}